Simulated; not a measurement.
{"formula": "Na2SrP4O12", "space_group": "P4/nbm", "property": "infrared spectrum", "method": {"name": "r²SCAN, from the harmonic vibrations at Γ and the Born charges", "program": "dft", "known_error": "In our tests of r²SCAN on 200 measured infrared and Raman lines of 41 crystals, half of the frequencies were within 1.6% and nine in ten within 7%, soft ones worst, but no intensity was compared with a measurement."}, "notes": ["By symmetry, the optical modes are 6A1g + 5B1g + 7B2g + 13Eg, seen in Raman spectra alone; 9A2u + 15Eu, seen in infrared spectra alone; and 6A1u + 7A2g + 8B1u + 7B2u, seen in neither.", "Only a few kinds of bond are examined in naming a mode's motion, so it may also stretch others.", "The lines are at their harmonic, transverse frequencies. Stability away from Γ wasn't calculated. Intensities are areas, averaged over directions and for a mole of the formula as it's written. A relative one has the largest as 100, and is null where symmetry forbids the line. Brackets give the direction of the field that is absorbed. Only the main shares of the kinetic energy are given.", "The remaining notes are on the crystal's structure and ground state.", "The gap in r²SCAN is typically 20 to 30% too narrow, by our tests."], "values": {"infrared_active_lines": 24, "strongest_line_cm-1": 954, "its_intensity_km_per_mol": 4094, "total_intensity_km_per_mol": 11462, "highest_polar_longitudinal_frequency_cm-1": 1349, "lines": [{"frequency_cm-1": 40, "symmetry": "A2g", "relative_intensity": null, "raman_active": false, "kinetic_energy": "O 66%, P 21%"}, {"frequency_cm-1": 68, "symmetry": "Eu (⊥ c)", "relative_intensity": 0, "raman_active": false, "kinetic_energy": "Na 69%, O 19%"}, {"frequency_cm-1": 78, "symmetry": "A2u (∥ c)", "relative_intensity": 0, "raman_active": false, "kinetic_energy": "Na 94%"}, {"frequency_cm-1": 102, "symmetry": "B1u", "relative_intensity": null, "raman_active": false, "kinetic_energy": "Na 98%"}, {"frequency_cm-1": 105, "symmetry": "Eg", "relative_intensity": null, "raman_active": true, "kinetic_energy": "O 44%, P 31%, Sr 25%", "motion": "shifts P₄O₁₂ groups"}, {"frequency_cm-1": 111, "symmetry": "Eu (⊥ c)", "relative_intensity": 3, "raman_active": false, "kinetic_energy": "O 49%, Na 35%", "motion": "turns P₄O₁₂ groups"}, {"frequency_cm-1": 120, "symmetry": "B2g", "relative_intensity": null, "raman_active": true, "kinetic_energy": "O 64%, P 36%", "motion": "shifts P₄O₁₂ groups"}, {"frequency_cm-1": 122, "symmetry": "B2u", "relative_intensity": null, "raman_active": false, "kinetic_energy": "O 56%, Na 27%, P 17%"}, {"frequency_cm-1": 124, "symmetry": "A2g", "relative_intensity": null, "raman_active": false, "kinetic_energy": "Sr 85%"}, {"frequency_cm-1": 128, "symmetry": "A2u (∥ c)", "relative_intensity": 2, "raman_active": false, "kinetic_energy": "Sr 66%, O 16%"}, {"frequency_cm-1": 132, "symmetry": "B2u", "relative_intensity": null, "raman_active": false, "kinetic_energy": "O 69%, P 31%", "motion": "bends P₄O₁₂ groups"}, {"frequency_cm-1": 132, "symmetry": "Eg", "relative_intensity": null, "raman_active": true, "kinetic_energy": "O 61%, P 20%, Sr 20%", "motion": "turns P₄O₁₂ groups"}, {"frequency_cm-1": 151, "symmetry": "A2u (∥ c)", "relative_intensity": 0, "raman_active": false, "kinetic_energy": "O 92%", "motion": "bends P₄O₁₂ groups"}, {"frequency_cm-1": 159, "symmetry": "Eu (⊥ c)", "relative_intensity": 7, "raman_active": false, "kinetic_energy": "Sr 54%, Na 23%, O 15%"}, {"frequency_cm-1": 164, "symmetry": "A2g", "relative_intensity": null, "raman_active": false, "kinetic_energy": "O 75%, P 24%"}, {"frequency_cm-1": 164, "symmetry": "B2g", "relative_intensity": null, "raman_active": true, "kinetic_energy": "O 95%", "motion": "bends P₄O₁₂ groups"}, {"frequency_cm-1": 168, "symmetry": "Eg", "relative_intensity": null, "raman_active": true, "kinetic_energy": "Sr 45%, O 39%, P 16%"}, {"frequency_cm-1": 187, "symmetry": "B1g", "relative_intensity": null, "raman_active": true, "kinetic_energy": "O 66%, P 34%", "motion": "bends P₄O₁₂ groups"}, {"frequency_cm-1": 198, "symmetry": "Eu (⊥ c)", "relative_intensity": 1, "raman_active": false, "kinetic_energy": "O 72%, Na 21%", "motion": "bends P₄O₁₂ groups"}, {"frequency_cm-1": 199, "symmetry": "A1u", "relative_intensity": null, "raman_active": false, "kinetic_energy": "Na 44%, O 34%, P 22%", "motion": "bends P₄O₁₂ groups"}, {"frequency_cm-1": 206, "symmetry": "A2u (∥ c)", "relative_intensity": 5, "raman_active": false, "kinetic_energy": "O 48%, Na 38%"}, {"frequency_cm-1": 210, "symmetry": "B1u", "relative_intensity": null, "raman_active": false, "kinetic_energy": "O 61%, Na 34%", "motion": "bends P₄O₁₂ groups"}, {"frequency_cm-1": 212, "symmetry": "A1u", "relative_intensity": null, "raman_active": false, "kinetic_energy": "Na 46%, O 37%, P 18%"}, {"frequency_cm-1": 215, "symmetry": "B2g", "relative_intensity": null, "raman_active": true, "kinetic_energy": "O 96%", "motion": "bends P₄O₁₂ groups"}, {"frequency_cm-1": 220, "symmetry": "Eg", "relative_intensity": null, "raman_active": true, "kinetic_energy": "O 85%", "motion": "bends P₄O₁₂ groups"}, {"frequency_cm-1": 228, "symmetry": "Eu (⊥ c)", "relative_intensity": 2, "raman_active": false, "kinetic_energy": "Na 75%, Sr 18%"}, {"frequency_cm-1": 233, "symmetry": "B1u", "relative_intensity": null, "raman_active": false, "kinetic_energy": "Na 64%, O 30%"}, {"frequency_cm-1": 237, "symmetry": "A1g", "relative_intensity": null, "raman_active": true, "kinetic_energy": "O 91%", "motion": "bends P₄O₁₂ groups"}, {"frequency_cm-1": 245, "symmetry": "B2u", "relative_intensity": null, "raman_active": false, "kinetic_energy": "Na 73%, O 21%"}, {"frequency_cm-1": 248, "symmetry": "Eu (⊥ c)", "relative_intensity": 2, "raman_active": false, "kinetic_energy": "Na 58%, O 40%"}, {"frequency_cm-1": 250, "symmetry": "A2u (∥ c)", "relative_intensity": 2, "raman_active": false, "kinetic_energy": "O 68%, Na 32%", "motion": "bends P₄O₁₂ groups"}, {"frequency_cm-1": 302, "symmetry": "Eg", "relative_intensity": null, "raman_active": true, "kinetic_energy": "O 97%", "motion": "bends P₄O₁₂ groups"}, {"frequency_cm-1": 316, "symmetry": "B1g", "relative_intensity": null, "raman_active": true, "kinetic_energy": "O 98%", "motion": "bends P₄O₁₂ groups"}, {"frequency_cm-1": 327, "symmetry": "Eu (⊥ c)", "relative_intensity": 0, "raman_active": false, "kinetic_energy": "O 92%", "motion": "bends P₄O₁₂ groups"}, {"frequency_cm-1": 331, "symmetry": "A2u (∥ c)", "relative_intensity": 0, "raman_active": false, "kinetic_energy": "O 72%, P 17%", "motion": "bends P₄O₁₂ groups"}, {"frequency_cm-1": 339, "symmetry": "B1u", "relative_intensity": null, "raman_active": false, "kinetic_energy": "O 85%", "motion": "bends P₄O₁₂ groups"}, {"frequency_cm-1": 339, "symmetry": "A1u", "relative_intensity": null, "raman_active": false, "kinetic_energy": "O 86%", "motion": "bends P₄O₁₂ groups"}, {"frequency_cm-1": 342, "symmetry": "A1g", "relative_intensity": null, "raman_active": true, "kinetic_energy": "O 84%, P 16%", "motion": "bends P₄O₁₂ groups"}, {"frequency_cm-1": 354, "symmetry": "Eu (⊥ c)", "relative_intensity": 4, "raman_active": false, "kinetic_energy": "O 86%", "motion": "bends P₄O₁₂ groups"}, {"frequency_cm-1": 355, "symmetry": "B2g", "relative_intensity": null, "raman_active": true, "kinetic_energy": "O 80%, P 20%", "motion": "bends P₄O₁₂ groups"}, {"frequency_cm-1": 359, "symmetry": "Eg", "relative_intensity": null, "raman_active": true, "kinetic_energy": "O 85%, P 15%", "motion": "bends P₄O₁₂ groups"}, {"frequency_cm-1": 370, "symmetry": "Eg", "relative_intensity": null, "raman_active": true, "kinetic_energy": "O 87%", "motion": "bends P₄O₁₂ groups"}, {"frequency_cm-1": 383, "symmetry": "Eu (⊥ c)", "relative_intensity": 0, "raman_active": false, "kinetic_energy": "O 79%, P 18%", "motion": "bends P₄O₁₂ groups"}, {"frequency_cm-1": 409, "symmetry": "B2u", "relative_intensity": null, "raman_active": false, "kinetic_energy": "O 62%, P 38%", "motion": "bends P₄O₁₂ groups"}, {"frequency_cm-1": 412, "symmetry": "A2g", "relative_intensity": null, "raman_active": false, "kinetic_energy": "O 65%, P 34%", "motion": "bends P₄O₁₂ groups"}, {"frequency_cm-1": 441, "symmetry": "A2g", "relative_intensity": null, "raman_active": false, "kinetic_energy": "P 62%, O 38%", "motion": "bends P₄O₁₂ groups"}, {"frequency_cm-1": 451, "symmetry": "B1u", "relative_intensity": null, "raman_active": false, "kinetic_energy": "O 97%", "motion": "bends P₄O₁₂ groups"}, {"frequency_cm-1": 461, "symmetry": "B2u", "relative_intensity": null, "raman_active": false, "kinetic_energy": "P 54%, O 46%", "motion": "bends P₄O₁₂ groups"}, {"frequency_cm-1": 466, "symmetry": "B1g", "relative_intensity": null, "raman_active": true, "kinetic_energy": "O 66%, P 34%", "motion": "bends P₄O₁₂ groups"}, {"frequency_cm-1": 467, "symmetry": "A1g", "relative_intensity": null, "raman_active": true, "kinetic_energy": "O 100%", "motion": "bends P₄O₁₂ groups"}, {"frequency_cm-1": 501, "symmetry": "Eu (⊥ c)", "relative_intensity": 45, "raman_active": false, "kinetic_energy": "O 65%, P 34%", "motion": "bends P₄O₁₂ groups"}, {"frequency_cm-1": 531, "symmetry": "A1u", "relative_intensity": null, "raman_active": false, "kinetic_energy": "O 78%, P 19%", "motion": "bends P₄O₁₂ groups"}, {"frequency_cm-1": 534, "symmetry": "Eg", "relative_intensity": null, "raman_active": true, "kinetic_energy": "O 65%, P 34%", "motion": "bends P₄O₁₂ groups"}, {"frequency_cm-1": 561, "symmetry": "A1g", "relative_intensity": null, "raman_active": true, "kinetic_energy": "O 100%", "motion": "bends P₄O₁₂ groups"}, {"frequency_cm-1": 562, "symmetry": "B1u", "relative_intensity": null, "raman_active": false, "kinetic_energy": "O 99%", "motion": "bends P₄O₁₂ groups"}, {"frequency_cm-1": 564, "symmetry": "Eu (⊥ c)", "relative_intensity": 0, "raman_active": false, "kinetic_energy": "O 76%, P 24%", "motion": "bends P₄O₁₂ groups"}, {"frequency_cm-1": 565, "symmetry": "Eg", "relative_intensity": null, "raman_active": true, "kinetic_energy": "O 83%, P 17%", "motion": "bends P₄O₁₂ groups"}, {"frequency_cm-1": 593, "symmetry": "A2u (∥ c)", "relative_intensity": 0, "raman_active": false, "kinetic_energy": "O 74%, P 26%", "motion": "bends P₄O₁₂ groups"}, {"frequency_cm-1": 607, "symmetry": "B2g", "relative_intensity": null, "raman_active": true, "kinetic_energy": "O 80%, P 20%", "motion": "bends P₄O₁₂ groups"}, {"frequency_cm-1": 655, "symmetry": "B1u", "relative_intensity": null, "raman_active": false, "kinetic_energy": "O 55%, P 45%", "motion": "stretches P–O symmetrically"}, {"frequency_cm-1": 662, "symmetry": "A1g", "relative_intensity": null, "raman_active": true, "kinetic_energy": "O 56%, P 44%", "motion": "stretches P–O symmetrically"}, {"frequency_cm-1": 696, "symmetry": "Eu (⊥ c)", "relative_intensity": 8, "raman_active": false, "kinetic_energy": "P 55%, O 45%", "motion": "stretches P–O"}, {"frequency_cm-1": 706, "symmetry": "Eg", "relative_intensity": null, "raman_active": true, "kinetic_energy": "P 55%, O 45%", "motion": "stretches P–O"}, {"frequency_cm-1": 781, "symmetry": "A2u (∥ c)", "relative_intensity": 7, "raman_active": false, "kinetic_energy": "P 65%, O 35%", "motion": "stretches P–O"}, {"frequency_cm-1": 789, "symmetry": "B2g", "relative_intensity": null, "raman_active": true, "kinetic_energy": "P 68%, O 32%", "motion": "stretches P–O"}, {"frequency_cm-1": 853, "symmetry": "A2g", "relative_intensity": null, "raman_active": false, "kinetic_energy": "O 90%", "motion": "stretches P–O antisymmetrically"}, {"frequency_cm-1": 854, "symmetry": "B2u", "relative_intensity": null, "raman_active": false, "kinetic_energy": "O 89%", "motion": "stretches P–O antisymmetrically"}, {"frequency_cm-1": 954, "symmetry": "Eu (⊥ c)", "relative_intensity": 100, "raman_active": false, "kinetic_energy": "O 83%, P 17%", "motion": "stretches P–O"}, {"frequency_cm-1": 975, "symmetry": "B1g", "relative_intensity": null, "raman_active": true, "kinetic_energy": "O 86%", "motion": "stretches P–O"}, {"frequency_cm-1": 978, "symmetry": "Eg", "relative_intensity": null, "raman_active": true, "kinetic_energy": "O 79%, P 21%", "motion": "stretches P–O"}, {"frequency_cm-1": 1013, "symmetry": "A1u", "relative_intensity": null, "raman_active": false, "kinetic_energy": "O 96%", "motion": "stretches P–O"}, {"frequency_cm-1": 1078, "symmetry": "B1g", "relative_intensity": null, "raman_active": true, "kinetic_energy": "O 84%, P 16%", "motion": "stretches P–O symmetrically"}, {"frequency_cm-1": 1113, "symmetry": "Eg", "relative_intensity": null, "raman_active": true, "kinetic_energy": "O 78%, P 22%", "motion": "stretches P–O symmetrically"}, {"frequency_cm-1": 1118, "symmetry": "Eu (⊥ c)", "relative_intensity": 26, "raman_active": false, "kinetic_energy": "O 77%, P 23%", "motion": "stretches P–O symmetrically"}, {"frequency_cm-1": 1142, "symmetry": "A1u", "relative_intensity": null, "raman_active": false, "kinetic_energy": "O 69%, P 31%", "motion": "stretches P–O"}, {"frequency_cm-1": 1172, "symmetry": "A1g", "relative_intensity": null, "raman_active": true, "kinetic_energy": "O 70%, P 30%", "motion": "stretches P–O symmetrically"}, {"frequency_cm-1": 1173, "symmetry": "B1u", "relative_intensity": null, "raman_active": false, "kinetic_energy": "O 70%, P 30%", "motion": "stretches P–O symmetrically"}, {"frequency_cm-1": 1249, "symmetry": "B2u", "relative_intensity": null, "raman_active": false, "kinetic_energy": "O 55%, P 45%", "motion": "stretches P–O antisymmetrically"}, {"frequency_cm-1": 1256, "symmetry": "A2g", "relative_intensity": null, "raman_active": false, "kinetic_energy": "O 55%, P 45%", "motion": "stretches P–O antisymmetrically"}, {"frequency_cm-1": 1262, "symmetry": "Eu (⊥ c)", "relative_intensity": 11, "raman_active": false, "kinetic_energy": "O 54%, P 46%", "motion": "stretches P–O antisymmetrically"}, {"frequency_cm-1": 1273, "symmetry": "Eg", "relative_intensity": null, "raman_active": true, "kinetic_energy": "O 54%, P 46%", "motion": "stretches P–O antisymmetrically"}, {"frequency_cm-1": 1273, "symmetry": "B2g", "relative_intensity": null, "raman_active": true, "kinetic_energy": "O 53%, P 47%", "motion": "stretches P–O antisymmetrically"}, {"frequency_cm-1": 1274, "symmetry": "A2u (∥ c)", "relative_intensity": 52, "raman_active": false, "kinetic_energy": "O 53%, P 47%", "motion": "stretches P–O antisymmetrically"}]}, "structure": {"origin_choice": 2, "cell": {"a": 9.846, "c": 4.996}, "sites": [["Na", "4e", 0, 0, 0], ["Sr", "2a", 0.25, 0.25, 0], ["P", "8l", 0.5374, 0.25, 0.5], ["O", "8m", 0.1402, 0.8598, 0.3686], ["O", "16n", 0.0368, 0.1879, 0.272]], "relaxed_in": "r²SCAN", "starting_structure": "a measured one from the Crystallography Open Database"}, "ground_state": {"method": "r²SCAN", "program": "dft", "energy_above_hull_meV_per_atom": 0, "magnetic_order": "none"}, "notes_on_the_results": {"notes": ["The Born charges, as means over directions and each element's atoms, are 1.15 for Na, 2.67 for Sr, 3.42 for P and −1.55 for O. A line's dipole needn't follow from the mean Born charges, since their principal values run from −3.08 to −0.97 for O."]}, "run_times": {"this_property": ["r²SCAN DFPT Γ-point phonons, permittivity and Born charges with their ground state (38 atoms, 24 k-points, further k-points of its own for the field's response): 77 s on 16 vCPUs (AMD EPYC)."]}}